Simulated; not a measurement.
{"formula": "Gd3MoO7", "space_group": "P2_12_12_1", "property": "a calculation that gave no result", "of": {"calculation": "a core-hole calculation", "settings": {"element": "Mo", "functional": "hse06"}}, "method": {"name": "a core-hole calculation in HSE06, for the crystal as relaxed in r²SCAN+U (U = 2.7 eV on Mo)", "program": "dft"}, "notes": ["The remaining notes are on the crystal's structure and ground state.", "The gap in r²SCAN+U may be too narrow, but a U on Mo or W can also open a gap in a crystal that is really a metal.", "r²SCAN+U can choose the wrong magnetic order, or give one to a crystal that really has none."], "structure": {"cell": {"a": 7.489, "b": 7.473, "c": 10.569}, "sites": [["Gd", "4a", 0.038, 0.0134, 0.2443], ["Gd", "4a", 0.1987, 0.2535, 0.5173], ["Gd", "4a", 0.217, 0.2444, 0.9673], ["Mo", "4a", 0.004, 0.5, 0.7495], ["O", "4a", 0.0006, 0.7674, 0.3826], ["O", "4a", 0.038, 0.7483, 0.116], ["O", "4a", 0.0892, 0.2539, 0.7432], ["O", "4a", 0.1244, 0.5535, 0.6023], ["O", "4a", 0.1799, 0.9626, 0.6246], ["O", "4a", 0.1977, 0.5323, 0.8724], ["O", "4a", 0.2169, 0.961, 0.8725]], "relaxed_in": "r²SCAN+U (U = 2.7 eV on Mo)", "starting_structure": "a calculated one from the Materials Project"}, "ground_state": {"method": "r²SCAN+U", "program": "dft", "energy_above_hull_meV_per_atom": 0, "magnetic_order": "antiferromagnetic"}, "notes_on_the_results": {"notes": ["The supercell needed more memory than a run is given here."]}, "run_times": {"this_calculation": ["HSE06 single point (44 atoms, 18 k-points, spin-polarised): 2.6 h on 16 vCPUs (AMD EPYC).", "PBEsol+U DFPT permittivity and Born charges with their ground state (44 atoms, 36 k-points, further k-points of its own for the field's response, spin-polarised): 6.1 min on 16 vCPUs (AMD EPYC).", "pydefect, image-charge correction: 3 s on 4 vCPUs (AMD EPYC).", "HSE06 ΔSCF core-level binding energy from a ground state and a core-hole run, out of memory (88 atoms, 9 k-points, spin-polarised): 31 s on 32 vCPUs (AMD EPYC).", "Together these used 43 vCPU-hours."]}}